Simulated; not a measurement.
{"material": "amorphous Si₂Ta₂O₉ on monolayer MoTe₂", "family": "amorphous insulators on monolayer channels", "design": {"channel": "MoTe2", "host": "Si", "guest": "Ta", "share": 0.5, "nitrogen": 0}, "what": "one periodic stack of amorphous Si₂Ta₂O₉ and monolayer MoTe₂, with two interfaces", "formula": "Mo12Ta22H8O103Si22Te24", "method": "A stack is periodic, with one perfect trigonal prismatic sheet of 12 formula units between the two faces of a film of the insulator. The film was melted and quenched alone by the learned potential PET-MAD, with every mass set to 25 u, and four hydrogens on each face, which extra anions balance (two H₂O in an oxide). Restraints kept it within 21 Å, the anions apart, and each hydrogen on an anion near its face. That potential, with D3's dispersion, laid the sheet on the film and set the stack's height. Then r²SCAN+rVV10 relaxed its atoms for up to about eight steps at Γ, and r²SCAN at one other k-point lined up the sheet and the film's middle by the potentials at their atoms. The insulator's edges are medians over 6 cells of the glass alone, which PET-MAD quenched and r²SCAN relaxed. They are from PBE0 with 1/ε∞ of exact exchange, in one snapshot of PET-MAD's zero-point and 300 K vibrations. The sheet is cut from the 2H crystal, as r²SCAN+rVV10 relaxes that. Its edges are the free sheet's in HSE06, each moved as spin–orbit coupling moves r²SCAN's. The code is our DFT code, but for the crystal, the spin–orbit shifts and the glass's ε∞, which are VASP's.", "check_against_measurements": {"summary": "This method failed its check, against 20 barriers for holes by photoemission on MoS₂ and WS₂ of one or more layers. A change of insulator was 1.31 eV off (root mean square), where 0.5 was allowed and predicting no change gives 1.28. The values were 1.0 eV off, and the worst, one each of TiO₂ and ZnO, 2.5 eV. Three changes of channel on silica were 0.95 eV off, against 0.57. Six conduction edges by internal photoemission were from 0.4 eV too low to 1.4 eV too high. These figures are from before hydrogen was tethered to the anions in the melt. The channel's gap, which the barrier for electrons subtracts, is unchecked, as are the density, the permittivity and the bonds.", "properties": {}}, "caveats": ["The barriers rest on the dipoles of the film's faces, which the potential and the assumed amount of hydrogen set, and the standard errors leave that out. The potential feels no long-range field, and nothing keeps a film unpolarised. So a stack's barriers are for the film's middle, between faces whose own can differ by 2 eV. An insulator that is grown on a sheet may meet it quite differently, and its screening of the sheet's gap isn't included.", "A stack has a gap if r²SCAN gives it over 0.3 eV at its one k-point. The others are averaged in, and the mean is unsound if they are the majority.", "By our own rule, a cell is partly crystallised if its cations' strongest Bragg peak is over half a perfect crystal's. Glassy ones have 0.15 to 0.4 of it, and some lie between.", "The hybrid's gaps of these glasses can miss those of real films by about 2 eV either way. Silica's is 9.9 eV against a measured 8.9 (Afanas'ev and Stesmans, 2000).", "The quick quench leaves defects in some films, such as molecules of water, or silicon with under four anions."], "against_photoemission": "This very pair wasn't compared. In the check's SiO₂ on multilayer MoTe₂, the insulator's conduction edge over the channel's valence edge is 0.28 eV below one group's measured value. This design may miss by another amount.", "this_stack": {"electron_barrier_ev": 0.589, "hole_barrier_ev": 4.795, "r2scan_gap_at_one_k_point_ev": 1.115}, "mean_of_all_stacks": {"electron_barrier_ev": 0.762, "hole_barrier_ev": 4.623, "percent_with_a_gap": 93.75}, "partly_crystallised": false, "strongest_bragg_peak_of_the_cations": 0.153, "closest_pair_across_without_hydrogen": {"atoms": "Te–O", "angstrom": 2.99}, "hydrogens_on_no_anion": 0, "quench_ps": 14.1, "structure_from_learned_potential": {"lattice_angstrom": [[12.271, 0.0, 0.0], [-6.135, 10.627, 0.0], [0.0, 0.0, 26.761]], "sites_fractional": [["Mo", 0.1528, 0.6507, 0.0572], ["Te", 0.8207, 0.3183, 0.9884], ["Te", 0.8186, 0.3173, 0.1228], ["Mo", 0.3184, 0.9829, 0.0544], ["Te", 0.9874, 0.6501, 0.9892], ["Te", 0.985, 0.651, 0.1233], ["Mo", 0.1537, 0.1503, 0.0552], ["Te", 0.8187, 0.8166, 0.9886], ["Te", 0.8211, 0.8187, 0.1239], ["Mo", 0.3195, 0.4836, 0.0573], ["Te", 0.9858, 0.1506, 0.9887], ["Te", 0.9874, 0.1502, 0.1225], ["Mo", 0.4872, 0.8188, 0.0571], ["Te", 0.1527, 0.4845, 0.9906], ["Te", 0.1524, 0.4835, 0.1242], ["Mo", 0.4861, 0.318, 0.0545], ["Te", 0.1515, 0.9828, 0.9875], ["Te", 0.1536, 0.9838, 0.122], ["Mo", 0.6553, 0.6518, 0.0575], ["Te", 0.3189, 0.3189, 0.9883], ["Te", 0.3199, 0.3148, 0.1224], ["Mo", 0.819, 0.9834, 0.056], ["Te", 0.4883, 0.6513, 0.992], ["Te", 0.4874, 0.6518, 0.1244], ["Mo", 0.6531, 0.151, 0.0552], ["Te", 0.3193, 0.8143, 0.9886], ["Te", 0.3199, 0.8195, 0.1233], ["Mo", 0.8197, 0.4842, 0.056], ["Te", 0.4863, 0.1504, 0.9874], ["Te", 0.4837, 0.15, 0.1204], ["Mo", 0.9858, 0.8173, 0.0556], ["Te", 0.6546, 0.4868, 0.9886], ["Te", 0.6517, 0.4817, 0.1234], ["Mo", 0.9858, 0.3176, 0.0564], ["Te", 0.6523, 0.9827, 0.9888], ["Te", 0.6539, 0.9866, 0.1235], ["O", 0.6855, 0.6484, 0.4306], ["Ta", 0.503, 0.9242, 0.7094], ["O", 0.786, 0.9321, 0.2717], ["Si", 0.8415, 0.0635, 0.6975], ["O", 0.7322, 0.7793, 0.3476], ["Ta", 0.1212, 0.3584, 0.7107], ["Ta", 0.2576, 0.4992, 0.8503], ["Si", 0.1223, 0.7902, 0.4744], ["O", 0.4061, 0.787, 0.5704], ["O", 0.8792, 0.9859, 0.7371], ["Ta", 0.1363, 0.1624, 0.3506], ["Ta", 0.4682, 0.116, 0.823], ["O", 0.0757, 0.6794, 0.4335], ["O", 0.9793, 0.4127, 0.3887], ["O", 0.8105, 0.9432, 0.5302], ["O", 0.8158, 0.1363, 0.4553], ["O", 0.2683, 0.3152, 0.5648], ["Ta", 0.5355, 0.6686, 0.7637], ["Si", 0.526, 0.2896, 0.4516], ["O", 0.7928, 0.4568, 0.352], ["O", 0.4948, 0.4031, 0.4602], ["O", 0.537, 0.8861, 0.4626], ["Si", 0.1181, 0.0422, 0.7146], ["Si", 0.9572, 0.5099, 0.5878], ["O", 0.0915, 0.9562, 0.3441], ["Ta", 0.0158, 0.8083, 0.5776], ["O", 0.0715, 0.9237, 0.7532], ["O", 0.1221, 0.4681, 0.6705], ["O", 0.4758, 0.2765, 0.2425], ["Ta", 0.3313, 0.0158, 0.6294], ["O", 0.6223, 0.6156, 0.8259], ["Si", 0.3732, 0.4613, 0.577], ["O", 0.1737, 0.8732, 0.6088], ["O", 0.3249, 0.6621, 0.4708], ["O", 0.2433, 0.3248, 0.8366], ["O", 0.2534, 0.3233, 0.3295], ["Si", 0.8093, 0.947, 0.7915], ["O", 0.0775, 0.4351, 0.8662], ["O", 0.8432, 0.4964, 0.4494], ["O", 0.7367, 0.2774, 0.7178], ["Ta", 0.2734, 0.0023, 0.3095], ["O", 0.0337, 0.2055, 0.3901], ["O", 0.6429, 0.172, 0.8389], ["O", 0.1308, 0.0452, 0.8493], ["O", 0.2773, 0.6859, 0.8534], ["Ta", 0.595, 0.5601, 0.4908], ["O", 0.0156, 0.1096, 0.2961], ["O", 0.0982, 0.5514, 0.5678], ["O", 0.7337, 0.5534, 0.5183], ["O", 0.1086, 0.4221, 0.7755], ["O", 0.983, 0.7984, 0.8954], ["O", 0.5438, 0.2645, 0.7738], ["O", 0.6206, 0.245, 0.3075], ["Ta", 0.7095, 0.9767, 0.4844], ["O", 0.0112, 0.562, 0.8057], ["O", 0.3964, 0.5855, 0.8057], ["Ta", 0.2207, 0.8881, 0.7428], ["O", 0.2078, 0.7723, 0.5154], ["O", 0.175, 0.166, 0.7513], ["O", 0.8758, 0.8137, 0.6045], ["O", 0.4121, 0.4906, 0.6352], ["O", 0.8726, 0.3166, 0.8023], ["O", 0.6404, 0.3156, 0.49], ["O", 0.4264, 0.3177, 0.6936], ["Ta", 0.5524, 0.2774, 0.7048], ["O", 0.2682, 0.1483, 0.2966], ["O", 0.3296, 0.5159, 0.9078], ["O", 0.8596, 0.1646, 0.2423], ["O", 0.5027, 0.4959, 0.5509], ["O", 0.338, 0.8957, 0.6855], ["O", 0.0538, 0.0498, 0.663], ["Si", 0.4729, 0.7334, 0.456], ["O", 0.9502, 0.2098, 0.7019], ["O", 0.0057, 0.7825, 0.508], ["O", 0.9807, 0.6914, 0.3488], ["O", 0.4337, 0.0077, 0.5788], ["O", 0.6824, 0.4094, 0.6668], ["Ta", 0.8977, 0.9787, 0.5899], ["O", 0.8972, 0.4234, 0.6378], ["O", 0.5222, 0.4579, 0.3159], ["O", 0.55, 0.9391, 0.6412], ["O", 0.8854, 0.9092, 0.8294], ["O", 0.7371, 0.2392, 0.3881], ["O", 0.2244, 0.1397, 0.4059], ["Si", 0.6699, 0.755, 0.4016], ["O", 0.3713, 0.45, 0.2334], ["Ta", 0.0084, 0.8551, 0.8345], ["O", 0.4071, 0.1503, 0.4603], ["O", 0.0057, 0.1601, 0.585], ["O", 0.4171, 0.0492, 0.27], ["O", 0.0664, 0.9993, 0.5687], ["O", 0.5455, 0.6884, 0.4953], ["Si", 0.678, 0.3141, 0.3594], ["Ta", 0.251, 0.183, 0.818], ["Si", 0.811, 0.4117, 0.6853], ["O", 0.3382, 0.8347, 0.7709], ["Ta", 0.2641, 0.6588, 0.5382], ["Ta", 0.9424, 0.5488, 0.3924], ["O", 0.1669, 0.8294, 0.8194], ["O", 0.3991, 0.2053, 0.8558], ["O", 0.6282, 0.1818, 0.2163], ["Si", 0.5376, 0.1919, 0.2578], ["Ta", 0.8851, 0.2269, 0.3936], ["O", 0.66, 0.6852, 0.2567], ["O", 0.5643, 0.7782, 0.8851], ["Si", 0.5124, 0.9335, 0.5824], ["O", 0.3044, 0.4409, 0.7276], ["O", 0.8074, 0.9967, 0.6432], ["O", 0.3003, 0.1378, 0.6056], ["O", 0.5404, 0.0496, 0.7634], ["O", 0.9569, 0.6408, 0.5975], ["O", 0.8576, 0.4322, 0.5428], ["O", 0.5639, 0.5732, 0.7232], ["Ta", 0.7299, 0.1673, 0.7806], ["O", 0.1468, 0.8446, 0.283], ["O", 0.5654, 0.3025, 0.3937], ["Si", 0.9683, 0.628, 0.7639], ["O", 0.3098, 0.5391, 0.5573], ["O", 0.7062, 0.0454, 0.7185], ["O", 0.4881, 0.1286, 0.6697], ["Si", 0.2936, 0.813, 0.8307], ["O", 0.742, 0.8868, 0.4336], ["Si", 0.0105, 0.4324, 0.8139], ["O", 0.8278, 0.1222, 0.3363], ["Si", 0.3591, 0.399, 0.6823], ["O", 0.6701, 0.8297, 0.7856], ["Si", 0.8735, 0.0794, 0.2861], ["O", 0.9093, 0.6997, 0.7947], ["Ta", 0.3919, 0.35, 0.2821], ["Si", 0.2885, 0.0597, 0.4249], ["Si", 0.7693, 0.7977, 0.2894], ["O", 0.7923, 0.0665, 0.8093], ["O", 0.0882, 0.7248, 0.7292], ["O", 0.3364, 0.0163, 0.3744], ["O", 0.3169, 0.0563, 0.7813], ["O", 0.6336, 0.995, 0.5464], ["O", 0.2112, 0.2885, 0.6615], ["O", 0.9032, 0.8008, 0.2831], ["O", 0.3962, 0.9509, 0.8553], ["Si", 0.0196, 0.8167, 0.3164], ["O", 0.233, 0.0192, 0.6926], ["Ta", 0.1617, 0.1742, 0.6034], ["O", 0.4904, 0.7714, 0.7205], ["O", 0.5188, 0.7128, 0.4011], ["O", 0.8769, 0.5231, 0.725], ["O", 0.1939, 0.931, 0.4523], ["Si", 0.7698, 0.4469, 0.5023], ["H", 0.4246, 0.5399, 0.2303], ["H", 0.8972, 0.1644, 0.2106], ["H", 0.6209, 0.6054, 0.2749], ["H", 0.7018, 0.1806, 0.229], ["H", 0.6227, 0.6657, 0.8544], ["H", 0.5966, 0.8502, 0.8634], ["H", 0.7086, 0.6363, 0.8196], ["H", 0.4736, 0.7395, 0.8829]]}, "structure_after_r2scan": {"lattice_angstrom": [[12.271, 0.0, 0.0], [-6.135, 10.627, 0.0], [0.0, 0.0, 26.761]], "sites_fractional": [["Mo", 0.1631, 0.6457, 0.0569], ["Te", 0.8195, 0.3136, 0.9859], ["Te", 0.8189, 0.3129, 0.1246], ["Mo", 0.3033, 0.9646, 0.0547], ["Te", 0.9856, 0.6462, 0.9936], ["Te", 0.9838, 0.6467, 0.1187], ["Mo", 0.165, 0.1459, 0.0552], ["Te", 0.8166, 0.8117, 0.9866], ["Te", 0.819, 0.8133, 0.1261], ["Mo", 0.3069, 0.4677, 0.0563], ["Te", 0.9837, 0.1441, 0.9931], ["Te", 0.9842, 0.144, 0.1174], ["Mo", 0.4846, 0.827, 0.0569], ["Te", 0.1508, 0.4792, 0.9882], ["Te", 0.1511, 0.478, 0.1257], ["Mo", 0.4846, 0.3258, 0.0545], ["Te", 0.1509, 0.9793, 0.9853], ["Te", 0.1521, 0.9795, 0.125], ["Mo", 0.6655, 0.646, 0.0571], ["Te", 0.3175, 0.3144, 0.9854], ["Te", 0.3187, 0.311, 0.1244], ["Mo", 0.8029, 0.9648, 0.056], ["Te", 0.4887, 0.6496, 0.9956], ["Te", 0.4858, 0.647, 0.1193], ["Mo", 0.6639, 0.1465, 0.0552], ["Te", 0.317, 0.8093, 0.9863], ["Te", 0.3171, 0.8136, 0.1259], ["Mo", 0.8062, 0.4669, 0.0557], ["Te", 0.4839, 0.1451, 0.9922], ["Te", 0.4814, 0.1448, 0.1156], ["Mo", 0.9847, 0.8263, 0.0556], ["Te", 0.6533, 0.4815, 0.9861], ["Te", 0.6504, 0.4765, 0.1256], ["Mo", 0.9844, 0.3237, 0.0559], ["Te", 0.6501, 0.9784, 0.9862], ["Te", 0.6514, 0.9816, 0.1258], ["O", 0.6845, 0.6439, 0.434], ["Ta", 0.4967, 0.9316, 0.7103], ["O", 0.7834, 0.9281, 0.2754], ["Si", 0.8477, 0.0838, 0.6968], ["O", 0.7358, 0.7753, 0.3509], ["Ta", 0.1282, 0.3717, 0.7028], ["Ta", 0.2579, 0.5064, 0.8483], ["Si", 0.124, 0.7898, 0.4753], ["O", 0.4074, 0.7872, 0.5713], ["O", 0.9036, 0.0288, 0.7403], ["Ta", 0.1363, 0.1613, 0.3521], ["Ta", 0.4615, 0.12, 0.8231], ["O", 0.079, 0.6772, 0.4353], ["O", 0.9785, 0.411, 0.3889], ["O", 0.8018, 0.9329, 0.5334], ["O", 0.8162, 0.1334, 0.4558], ["O", 0.2755, 0.3182, 0.5625], ["Ta", 0.5452, 0.6856, 0.7685], ["Si", 0.5259, 0.2873, 0.4552], ["O", 0.7911, 0.4581, 0.3559], ["O", 0.4943, 0.4003, 0.4658], ["O", 0.5386, 0.8843, 0.4641], ["Si", 0.1103, 0.0409, 0.7124], ["Si", 0.9593, 0.5098, 0.5899], ["O", 0.0928, 0.9561, 0.3467], ["Ta", 0.0122, 0.806, 0.5775], ["O", 0.0655, 0.9232, 0.7516], ["O", 0.1482, 0.4944, 0.6652], ["O", 0.4722, 0.2768, 0.2436], ["Ta", 0.3252, 0.0146, 0.6284], ["O", 0.6382, 0.6118, 0.817], ["Si", 0.3733, 0.4626, 0.5792], ["O", 0.1712, 0.8698, 0.6085], ["O", 0.3254, 0.6626, 0.4713], ["O", 0.241, 0.3311, 0.833], ["O", 0.2498, 0.3218, 0.3303], ["Si", 0.82, 0.9573, 0.7898], ["O", 0.0786, 0.4354, 0.8622], ["O", 0.8478, 0.4933, 0.4529], ["O", 0.7329, 0.2833, 0.7202], ["Ta", 0.276, 0.0023, 0.3106], ["O", 0.0323, 0.2039, 0.3912], ["O", 0.6383, 0.1784, 0.8376], ["O", 0.1303, 0.0504, 0.8472], ["O", 0.2727, 0.6863, 0.8486], ["Ta", 0.5959, 0.5582, 0.4949], ["O", 0.0141, 0.1038, 0.2988], ["O", 0.0976, 0.551, 0.5669], ["O", 0.7351, 0.5507, 0.521], ["O", 0.1081, 0.4316, 0.7689], ["O", 0.9826, 0.7998, 0.8946], ["O", 0.5363, 0.2686, 0.7726], ["O", 0.6178, 0.251, 0.3093], ["Ta", 0.7106, 0.9749, 0.4864], ["O", 0.9942, 0.5522, 0.8042], ["O", 0.3998, 0.5884, 0.8017], ["Ta", 0.214, 0.8881, 0.7416], ["O", 0.2137, 0.7769, 0.5159], ["O", 0.1745, 0.1663, 0.7479], ["O", 0.8698, 0.8063, 0.6044], ["O", 0.3997, 0.4944, 0.6376], ["O", 0.8777, 0.304, 0.8012], ["O", 0.6416, 0.3125, 0.4928], ["O", 0.4441, 0.3397, 0.6908], ["Ta", 0.5533, 0.2768, 0.7039], ["O", 0.2694, 0.1482, 0.2998], ["O", 0.338, 0.5274, 0.9036], ["O", 0.865, 0.1602, 0.2414], ["O", 0.5092, 0.5027, 0.5568], ["O", 0.3307, 0.8927, 0.6847], ["O", 0.0446, 0.039, 0.66], ["Si", 0.4738, 0.7318, 0.4576], ["O", 0.9477, 0.232, 0.6951], ["O", 0.0042, 0.7764, 0.5082], ["O", 0.9823, 0.6915, 0.3515], ["O", 0.4323, 0.0081, 0.5792], ["O", 0.6815, 0.4048, 0.6625], ["Ta", 0.8962, 0.9746, 0.5923], ["O", 0.9044, 0.4258, 0.6411], ["O", 0.5194, 0.4548, 0.3183], ["O", 0.5466, 0.9387, 0.6427], ["O", 0.8878, 0.9177, 0.8306], ["O", 0.7353, 0.2369, 0.3885], ["O", 0.2259, 0.1418, 0.4083], ["Si", 0.6714, 0.7515, 0.4042], ["O", 0.3727, 0.4542, 0.2354], ["Ta", 0.0091, 0.86, 0.8348], ["O", 0.4063, 0.1479, 0.4629], ["O", 0.9998, 0.1516, 0.5778], ["O", 0.42, 0.0521, 0.272], ["O", 0.0613, 0.9908, 0.5685], ["O", 0.5439, 0.6856, 0.4975], ["Si", 0.6764, 0.3144, 0.3617], ["Ta", 0.2477, 0.1886, 0.8151], ["Si", 0.8093, 0.414, 0.6853], ["O", 0.336, 0.8413, 0.7697], ["Ta", 0.2651, 0.6595, 0.5388], ["Ta", 0.9434, 0.5473, 0.3943], ["O", 0.1639, 0.8325, 0.8182], ["O", 0.3948, 0.2112, 0.8538], ["O", 0.6286, 0.1868, 0.2177], ["Si", 0.5378, 0.1959, 0.2588], ["Ta", 0.8843, 0.2251, 0.3939], ["O", 0.6606, 0.6812, 0.2603], ["O", 0.5693, 0.7738, 0.8594], ["Si", 0.5113, 0.9345, 0.5835], ["O", 0.2992, 0.4258, 0.7264], ["O", 0.8109, 0.0025, 0.6456], ["O", 0.2954, 0.1364, 0.6052], ["O", 0.5368, 0.0567, 0.7618], ["O", 0.9568, 0.639, 0.5994], ["O", 0.8552, 0.4273, 0.5467], ["O", 0.5404, 0.5789, 0.7183], ["Ta", 0.7261, 0.1644, 0.7825], ["O", 0.1479, 0.8441, 0.2856], ["O", 0.5659, 0.3035, 0.3975], ["Si", 0.9598, 0.6281, 0.7639], ["O", 0.3114, 0.54, 0.5569], ["O", 0.7088, 0.0556, 0.7186], ["O", 0.481, 0.1241, 0.6707], ["Si", 0.2916, 0.8172, 0.8297], ["O", 0.7426, 0.8834, 0.4361], ["Si", 0.011, 0.431, 0.81], ["O", 0.8287, 0.1243, 0.336], ["Si", 0.4178, 0.4569, 0.6927], ["O", 0.7082, 0.8267, 0.768], ["Si", 0.8737, 0.0765, 0.2867], ["O", 0.9038, 0.7029, 0.7947], ["Ta", 0.3904, 0.3515, 0.2828], ["Si", 0.2886, 0.0598, 0.4262], ["Si", 0.7702, 0.7947, 0.292], ["O", 0.7645, 0.0448, 0.8119], ["O", 0.0829, 0.7228, 0.73], ["O", 0.3386, 0.019, 0.376], ["O", 0.3136, 0.0573, 0.78], ["O", 0.6325, 0.9959, 0.5477], ["O", 0.1748, 0.2776, 0.654], ["O", 0.905, 0.8005, 0.2856], ["O", 0.3924, 0.9552, 0.8545], ["Si", 0.0218, 0.8171, 0.3188], ["O", 0.2265, 0.0168, 0.6912], ["Ta", 0.1594, 0.1795, 0.6008], ["O", 0.4956, 0.7859, 0.7297], ["O", 0.5205, 0.7099, 0.4031], ["O", 0.8643, 0.5298, 0.7236], ["O", 0.1919, 0.9305, 0.4532], ["Si", 0.7712, 0.4441, 0.505], ["H", 0.4293, 0.5418, 0.2274], ["H", 0.8889, 0.1472, 0.2082], ["H", 0.6198, 0.6016, 0.2786], ["H", 0.7029, 0.1864, 0.2295], ["H", 0.635, 0.6424, 0.8503], ["H", 0.6243, 0.8575, 0.8725], ["H", 0.728, 0.6448, 0.8091], ["H", 0.5032, 0.7335, 0.8843]]}, "definitions": "The barrier for holes is the channel's valence edge less the insulator's, and that for electrons is the insulator's conduction edge less the channel's. By our own rule, the glass's valence edge passes over one filled level for every 20 anions, which in oxides usually puts it 0.2 to 0.7 eV under the highest, and with nitrogen can put it further. Its conduction edge passes over up to as many empty levels that are spread over fewer than ten atoms.", "run_times": ["r²SCAN and HSE06 on the channel in our DFT code, 2 runs (3 to 12 atoms): 17 to 235 s each on 16 vCPUs (AMD EPYC, Intel Xeon).", "melt, quench and vibrations of the glass with PET-MAD, 6 runs (104 atoms): 1,718 to 2,191 s each on 4 vCPUs (AMD EPYC).", "r²SCAN relaxation of the glass in our DFT code, 6 runs (104 atoms): 182 to 539 s each on 16 vCPUs (AMD EPYC, Intel Xeon).", "levels of the glass in our DFT code, once with HSE06 and twice with dielectric-dependent PBE0, 6 runs (104 atoms): 229 to 577 s each on 16 vCPUs (AMD EPYC, Intel Xeon).", "melt and quench of the film with PET-MAD, 16 runs (155 atoms): 921 to 2,681 s each on 4 vCPUs (AMD EPYC, Intel Xeon).", "relaxation of the sheet on the film with PET-MAD and D3, 16 runs (191 atoms): 321 to 770 s each on 4 vCPUs (AMD EPYC, Intel Xeon).", "r²SCAN+rVV10 relaxation of the stack in our DFT code, 16 runs (191 atoms): 99 to 500 s each on 16 vCPUs (AMD EPYC, Intel Xeon)."]}